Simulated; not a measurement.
{"material": "amorphous Si₀.₉Y₀.₁O₁.₉₅ on 4H-SiC", "family": "amorphous insulators on GaN and silicon carbide", "design": {"channel": "4H-SiC", "host": "Si", "guest": "Y", "share": 0.1, "nitrogen": 0}, "what": "one periodic stack of amorphous Si₀.₉Y₀.₁O₁.₉₅ and 4H-SiC(0001), with two interfaces", "formula": "Y4C120H24O82Si152", "method": "Quenched from the melt with the learned potential PET-MAD, and partly relaxed in r²SCAN with the channel's inner planes held. The barriers use this stack's line-up, HSE06 edges for the channel, and dielectric-dependent PBE0 edges for the vibrating glass. The channel is two mirrored halves, whose backs are capped with hydrogen and face each other across a gap.", "check_against_measurements": {"summary": "Barriers for holes were compared with 18 photoemission values from three groups, mostly of simple oxides on GaN. A change of insulator within one group's values was 0.63 eV off, against 1.03 eV for predicting no change, but among the metal oxides alone it was hardly better than predicting no change. Barriers for electrons failed the same check (1.6 eV off, no better than no change), and oxynitrides, the interface's own dipole and the other properties are unchecked.", "properties": {"barrier for holes": {"bar": "missed, with an error in a change of 0.63 eV, where 0.5 was allowed and predicting no change gives 1.03", "least_change_taken_as_resolved": "0.65 eV"}}, "failed": {"barrier for electrons": "an error in a change of 1.63 eV, against a bar of 0.50 and 1.60 for predicting no change"}}, "known_limit": "Against 12 measured cases on GaN and SiC, ten of this method's conduction edges were within about 0.8 eV, as often high as low. MgO's was about 3 eV too low, and that of an oxide of Al and Ti 1.5 eV too high. So a change in the barrier for electrons between insulators was no better than predicting none.", "caveats": ["By our own rule, a cell is partly crystallised if its cations' strongest Bragg peak is over half a perfect crystal's. Glassy ones have 0.15 to 0.4 of it, and some lie between.", "The hybrid's gaps of these glasses can miss those of real films by about 2 eV either way. Silica's is 9.9 eV against a measured 8.9 (Afanas'ev and Stesmans, 2000), and MgO's barriers on GaN are 2.3 eV for holes and 0.1 for electrons, against a measured 1.2 and 2.8 (Supardan and colleagues, 2019)."], "against_photoemission": "This very pair wasn't compared. In the check's SiO₂ on 4H-SiC, the insulator's conduction edge over the channel's valence edge is 0.13 eV above one group's measured value, and the barrier for holes is 0.88 eV above one group's measured value. This design may miss by another amount.", "quench_ps": 13.8, "partly_crystallised": false, "strongest_bragg_peak_of_the_cations": 0.196, "barriers_ev": {"electrons": 2.569, "holes": 3.147}, "r2scan_gap_at_one_k_point_ev": 2.764, "largest_force_left_ev_angstrom": 0.04, "structure_from_learned_potential": {"lattice_angstrom": [[9.228, 5.328, 0.0], [-9.228, 5.328, 0.0], [0.0, 0.0, 46.841]], "sites_fractional": [["Si", 0.9894, 0.493, 0.5832], ["Si", 0.1624, 0.8365, 0.5826], ["Si", 0.9994, 0.0029, 0.5845], ["Si", 0.1581, 0.3327, 0.5875], ["Si", 0.316, 0.669, 0.5895], ["Si", 0.331, 0.1691, 0.5844], ["Si", 0.4988, 0.5009, 0.5861], ["Si", 0.6611, 0.8233, 0.5885], ["Si", 0.4965, 0.0049, 0.5851], ["Si", 0.6635, 0.335, 0.5834], ["Si", 0.8366, 0.6693, 0.5829], ["Si", 0.8256, 0.1608, 0.5845], ["C", 0.1588, 0.6657, 0.5713], ["C", 0.3312, 0.0023, 0.5706], ["C", 0.1654, 0.1702, 0.5722], ["C", 0.3285, 0.5042, 0.5752], ["C", 0.4942, 0.8317, 0.576], ["C", 0.4961, 0.3354, 0.571], ["C", 0.6648, 0.6656, 0.5719], ["C", 0.826, 0.9931, 0.5729], ["C", 0.6637, 0.1669, 0.5709], ["C", 0.8276, 0.4995, 0.5701], ["C", 0.9988, 0.8381, 0.57], ["C", 0.9931, 0.327, 0.571], ["Si", 0.1662, 0.6662, 0.5313], ["Si", 0.3333, 0.0008, 0.5308], ["Si", 0.1667, 0.1678, 0.5316], ["Si", 0.3321, 0.5013, 0.5329], ["Si", 0.4987, 0.8323, 0.5328], ["Si", 0.4992, 0.3341, 0.5311], ["Si", 0.6661, 0.6667, 0.5315], ["Si", 0.8315, 0.9979, 0.5318], ["Si", 0.6664, 0.1668, 0.531], ["Si", 0.8321, 0.4996, 0.5305], ["Si", 1.0, 0.8345, 0.5304], ["Si", 0.9988, 0.3316, 0.5313], ["C", 0.1667, 0.5, 0.518], ["C", 0.3333, 0.8333, 0.518], ["C", 0.1667, 1.0, 0.518], ["C", 0.3333, 0.3333, 0.518], ["C", 0.5, 0.6667, 0.518], ["C", 0.5, 0.1667, 0.518], ["C", 0.6667, 0.5, 0.518], ["C", 0.8333, 0.8333, 0.518], ["C", 0.6667, 1.0, 0.518], ["C", 0.8333, 0.3333, 0.518], ["C", 0.0, 0.6667, 0.518], ["C", 0.0, 0.1667, 0.518], ["Si", 0.1667, 0.5, 0.4775], ["Si", 0.3333, 0.8333, 0.4775], ["Si", 0.1667, 1.0, 0.4775], ["Si", 0.3333, 0.3333, 0.4775], ["Si", 0.5, 0.6667, 0.4775], ["Si", 0.5, 0.1667, 0.4775], ["Si", 0.6667, 0.5, 0.4775], ["Si", 0.8333, 0.8333, 0.4775], ["Si", 0.6667, 1.0, 0.4775], ["Si", 0.8333, 0.3333, 0.4775], ["Si", 0.0, 0.6667, 0.4775], ["Si", 0.0, 0.1667, 0.4775], ["C", 0.1667, 0.6667, 0.4641], ["C", 0.3333, 0.0, 0.4641], ["C", 0.1667, 0.1667, 0.4641], ["C", 0.3333, 0.5, 0.4641], ["C", 0.5, 0.8333, 0.4641], ["C", 0.5, 0.3333, 0.4641], ["C", 0.6667, 0.6667, 0.4641], ["C", 0.8333, 0.0, 0.4641], ["C", 0.6667, 0.1667, 0.4641], ["C", 0.8333, 0.5, 0.4641], ["C", 0.0, 0.8333, 0.4641], ["C", 0.0, 0.3333, 0.4641], ["Si", 0.1667, 0.6667, 0.4238], ["Si", 0.3333, 0.0, 0.4238], ["Si", 0.1667, 0.1667, 0.4238], ["Si", 0.3333, 0.5, 0.4238], ["Si", 0.5, 0.8333, 0.4238], ["Si", 0.5, 0.3333, 0.4238], ["Si", 0.6667, 0.6667, 0.4238], ["Si", 0.8333, 0.0, 0.4238], ["Si", 0.6667, 0.1667, 0.4238], ["Si", 0.8333, 0.5, 0.4238], ["Si", 0.0, 0.8333, 0.4238], ["Si", 0.0, 0.3333, 0.4238], ["C", 1.0, 0.5, 0.4105], ["C", 0.1667, 0.8333, 0.4105], ["C", 0.0, 0.0, 0.4105], ["C", 0.1667, 0.3333, 0.4105], ["C", 0.3333, 0.6667, 0.4105], ["C", 0.3333, 0.1667, 0.4105], ["C", 0.5, 0.5, 0.4105], ["C", 0.6667, 0.8333, 0.4105], ["C", 0.5, 1.0, 0.4105], ["C", 0.6667, 0.3333, 0.4105], ["C", 0.8333, 0.6667, 0.4105], ["C", 0.8333, 0.1667, 0.4105], ["Si", 1.0, 0.5, 0.37], ["Si", 0.1667, 0.8333, 0.37], ["Si", 0.0, 0.0, 0.37], ["Si", 0.1667, 0.3333, 0.37], ["Si", 0.3333, 0.6667, 0.37], ["Si", 0.3333, 0.1667, 0.37], ["Si", 0.5, 0.5, 0.37], ["Si", 0.6667, 0.8333, 0.37], ["Si", 0.5, 1.0, 0.37], ["Si", 0.6667, 0.3333, 0.37], ["Si", 0.8333, 0.6667, 0.37], ["Si", 0.8333, 0.1667, 0.37], ["C", 0.1667, 0.6667, 0.3566], ["C", 0.3333, 0.0, 0.3566], ["C", 0.1667, 0.1667, 0.3566], ["C", 0.3333, 0.5, 0.3566], ["C", 0.5, 0.8333, 0.3566], ["C", 0.5, 0.3333, 0.3566], ["C", 0.6667, 0.6667, 0.3566], ["C", 0.8333, 0.0, 0.3566], ["C", 0.6667, 0.1667, 0.3566], ["C", 0.8333, 0.5, 0.3566], ["C", 0.0, 0.8333, 0.3566], ["C", 0.0, 0.3333, 0.3566], ["H", 0.1667, 0.6667, 0.3337], ["H", 0.3333, 0.0, 0.3337], ["H", 0.1667, 0.1667, 0.3337], ["H", 0.3333, 0.5, 0.3337], ["H", 0.5, 0.8333, 0.3337], ["H", 0.5, 0.3333, 0.3337], ["H", 0.6667, 0.6667, 0.3337], ["H", 0.8333, 0.0, 0.3337], ["H", 0.6667, 0.1667, 0.3337], ["H", 0.8333, 0.5, 0.3337], ["H", 0.0, 0.8333, 0.3337], ["H", 0.0, 0.3333, 0.3337], ["Si", 0.0005, 0.4981, 0.0003], ["Si", 0.1647, 0.8312, 0.9991], ["Si", 0.0078, 0.0076, 0.9982], ["Si", 0.1662, 0.3367, 0.0013], ["Si", 0.3424, 0.6766, 0.9984], ["Si", 0.3329, 0.1711, 0.9995], ["Si", 0.5086, 0.5022, 0.998], ["Si", 0.6675, 0.8389, 0.9999], ["Si", 0.5004, 0.0032, 0.0024], ["Si", 0.6691, 0.3347, 0.0017], ["Si", 0.8356, 0.6685, 0.0009], ["Si", 0.8343, 0.1685, 0.0021], ["C", 0.1696, 0.6669, 0.0121], ["C", 0.3305, 0.0016, 0.0127], ["C", 0.1686, 0.1709, 0.0138], ["C", 0.3397, 0.505, 0.0107], ["C", 0.5026, 0.837, 0.015], ["C", 0.5008, 0.3346, 0.0133], ["C", 0.6684, 0.6705, 0.0128], ["C", 0.8379, 0.0017, 0.0126], ["C", 0.6679, 0.1688, 0.0144], ["C", 0.8368, 0.5024, 0.0143], ["C", 0.0017, 0.8373, 0.0124], ["C", 0.0008, 0.3353, 0.0154], ["Si", 0.1674, 0.6667, 0.0532], ["Si", 0.3322, 0.0001, 0.0535], ["Si", 0.1666, 0.1671, 0.0539], ["Si", 0.3352, 0.5014, 0.0529], ["Si", 0.5002, 0.8334, 0.0543], ["Si", 0.4996, 0.3336, 0.0537], ["Si", 0.6664, 0.6672, 0.0535], ["Si", 0.8345, 0.9999, 0.0535], ["Si", 0.667, 0.1672, 0.0544], ["Si", 0.8343, 0.5004, 0.0542], ["Si", 0.0003, 0.8344, 0.0534], ["Si", 0.0, 0.3338, 0.0546], ["C", 0.1667, 0.5, 0.0671], ["C", 0.3333, 0.8333, 0.0671], ["C", 0.1667, 1.0, 0.0671], ["C", 0.3333, 0.3333, 0.0671], ["C", 0.5, 0.6667, 0.0671], ["C", 0.5, 0.1667, 0.0671], ["C", 0.6667, 0.5, 0.0671], ["C", 0.8333, 0.8333, 0.0671], ["C", 0.6667, 1.0, 0.0671], ["C", 0.8333, 0.3333, 0.0671], ["C", 0.0, 0.6667, 0.0671], ["C", 0.0, 0.1667, 0.0671], ["Si", 0.1667, 0.5, 0.1075], ["Si", 0.3333, 0.8333, 0.1075], ["Si", 0.1667, 1.0, 0.1075], ["Si", 0.3333, 0.3333, 0.1075], ["Si", 0.5, 0.6667, 0.1075], ["Si", 0.5, 0.1667, 0.1075], ["Si", 0.6667, 0.5, 0.1075], ["Si", 0.8333, 0.8333, 0.1075], ["Si", 0.6667, 1.0, 0.1075], ["Si", 0.8333, 0.3333, 0.1075], ["Si", 0.0, 0.6667, 0.1075], ["Si", 0.0, 0.1667, 0.1075], ["C", 0.1667, 0.6667, 0.121], ["C", 0.3333, 0.0, 0.121], ["C", 0.1667, 0.1667, 0.121], ["C", 0.3333, 0.5, 0.121], ["C", 0.5, 0.8333, 0.121], ["C", 0.5, 0.3333, 0.121], ["C", 0.6667, 0.6667, 0.121], ["C", 0.8333, 0.0, 0.121], ["C", 0.6667, 0.1667, 0.121], ["C", 0.8333, 0.5, 0.121], ["C", 0.0, 0.8333, 0.121], ["C", 0.0, 0.3333, 0.121], ["Si", 0.1667, 0.6667, 0.1613], ["Si", 0.3333, 0.0, 0.1613], ["Si", 0.1667, 0.1667, 0.1613], ["Si", 0.3333, 0.5, 0.1613], ["Si", 0.5, 0.8333, 0.1613], ["Si", 0.5, 0.3333, 0.1613], ["Si", 0.6667, 0.6667, 0.1613], ["Si", 0.8333, 0.0, 0.1613], ["Si", 0.6667, 0.1667, 0.1613], ["Si", 0.8333, 0.5, 0.1613], ["Si", 0.0, 0.8333, 0.1613], ["Si", 0.0, 0.3333, 0.1613], ["C", 1.0, 0.5, 0.1746], ["C", 0.1667, 0.8333, 0.1746], ["C", 0.0, 0.0, 0.1746], ["C", 0.1667, 0.3333, 0.1746], ["C", 0.3333, 0.6667, 0.1746], ["C", 0.3333, 0.1667, 0.1746], ["C", 0.5, 0.5, 0.1746], ["C", 0.6667, 0.8333, 0.1746], ["C", 0.5, 1.0, 0.1746], ["C", 0.6667, 0.3333, 0.1746], ["C", 0.8333, 0.6667, 0.1746], ["C", 0.8333, 0.1667, 0.1746], ["Si", 1.0, 0.5, 0.215], ["Si", 0.1667, 0.8333, 0.215], ["Si", 0.0, 0.0, 0.215], ["Si", 0.1667, 0.3333, 0.215], ["Si", 0.3333, 0.6667, 0.215], ["Si", 0.3333, 0.1667, 0.215], ["Si", 0.5, 0.5, 0.215], ["Si", 0.6667, 0.8333, 0.215], ["Si", 0.5, 1.0, 0.215], ["Si", 0.6667, 0.3333, 0.215], ["Si", 0.8333, 0.6667, 0.215], ["Si", 0.8333, 0.1667, 0.215], ["C", 0.1667, 0.6667, 0.2285], ["C", 0.3333, 0.0, 0.2285], ["C", 0.1667, 0.1667, 0.2285], ["C", 0.3333, 0.5, 0.2285], ["C", 0.5, 0.8333, 0.2285], ["C", 0.5, 0.3333, 0.2285], ["C", 0.6667, 0.6667, 0.2285], ["C", 0.8333, 0.0, 0.2285], ["C", 0.6667, 0.1667, 0.2285], ["C", 0.8333, 0.5, 0.2285], ["C", 0.0, 0.8333, 0.2285], ["C", 0.0, 0.3333, 0.2285], ["H", 0.1667, 0.6667, 0.2513], ["H", 0.3333, 0.0, 0.2513], ["H", 0.1667, 0.1667, 0.2513], ["H", 0.3333, 0.5, 0.2513], ["H", 0.5, 0.8333, 0.2513], ["H", 0.5, 0.3333, 0.2513], ["H", 0.6667, 0.6667, 0.2513], ["H", 0.8333, 0.0, 0.2513], ["H", 0.6667, 0.1667, 0.2513], ["H", 0.8333, 0.5, 0.2513], ["H", 0.0, 0.8333, 0.2513], ["H", 0.0, 0.3333, 0.2513], ["Si", 0.9178, 0.8883, 0.8207], ["O", 0.4016, 0.6408, 0.7202], ["O", 0.8649, 0.8403, 0.7886], ["O", 0.3534, 0.1753, 0.6197], ["O", 0.0077, 0.5156, 0.8959], ["O", 0.8688, 0.4843, 0.7194], ["Si", 0.4991, 0.181, 0.6317], ["Si", 0.6906, 0.4964, 0.9525], ["Si", 0.7201, 0.9172, 0.7543], ["O", 0.1525, 0.1522, 0.6677], ["O", 0.5181, 0.0554, 0.7884], ["O", 0.2349, 0.4918, 0.9047], ["O", 0.4941, 0.0331, 0.6197], ["O", 0.6175, 0.0106, 0.6697], ["O", 0.8642, 0.6844, 0.6167], ["O", 0.7273, 0.9449, 0.8873], ["Si", 0.0128, 0.0194, 0.653], ["O", 0.0697, 0.4196, 0.8217], ["O", 0.2741, 0.682, 0.6254], ["O", 0.5443, 0.501, 0.9631], ["O", 0.0093, 0.0134, 0.619], ["O", 0.9702, 0.4768, 0.6165], ["O", 0.1398, 0.3312, 0.6214], ["O", 0.1941, 0.9853, 0.9233], ["O", 0.6428, 0.8964, 0.7858], ["O", 0.3854, 0.7755, 0.7656], ["O", 0.393, 0.8031, 0.818], ["O", 0.8937, 0.6622, 0.7575], ["Si", 0.9888, 0.3196, 0.9539], ["O", 0.0222, 0.648, 0.6563], ["O", 0.4918, 0.9518, 0.867], ["Si", 0.7683, 0.6168, 0.8509], ["O", 0.7875, 0.8983, 0.837], ["Y", 0.1969, 0.5344, 0.7848], ["O", 0.626, 0.5107, 0.8335], ["Si", 0.778, 0.7042, 0.7675], ["Si", 0.5158, 0.8687, 0.952], ["O", 0.489, 0.6166, 0.6694], ["Si", 0.4349, 0.799, 0.7312], ["O", 0.3742, 0.7142, 0.9638], ["Si", 0.1822, 0.1079, 0.942], ["O", 0.3185, 0.1777, 0.9646], ["O", 0.6745, 0.3498, 0.967], ["Si", 0.7715, 0.088, 0.6524], ["O", 0.3717, 0.4315, 0.8079], ["Si", 0.8858, 0.5667, 0.9015], ["O", 0.7344, 0.6327, 0.6618], ["O", 0.261, 0.0622, 0.7059], ["O", 0.0364, 0.0269, 0.9631], ["Si", 0.3588, 0.528, 0.6925], ["O", 0.0801, 0.7705, 0.7144], ["O", 0.6586, 0.213, 0.7143], ["Si", 0.2341, 0.8971, 0.7015], ["Si", 0.1254, 0.313, 0.9018], ["Si", 0.0107, 0.2105, 0.7458], ["O", 0.7197, 0.1862, 0.8873], ["Si", 0.642, 0.1679, 0.6817], ["O", 0.9877, 0.8645, 0.6635], ["Si", 0.1371, 0.8174, 0.9303], ["O", 0.1899, 0.2215, 0.918], ["O", 0.5258, 0.2999, 0.7961], ["O", 0.345, 0.367, 0.7], ["O", 0.8035, 0.1338, 0.6195], ["O", 0.2662, 0.8677, 0.6685], ["Si", 0.4135, 0.7938, 0.8524], ["Si", 0.6324, 0.231, 0.7935], ["Si", 0.6919, 0.8193, 0.8649], ["O", 0.9792, 0.7271, 0.9147], ["O", 0.8453, 0.1833, 0.9674], ["Si", 0.1884, 0.6106, 0.8963], ["O", 0.8773, 0.0358, 0.6644], ["O", 0.6309, 0.5715, 0.7803], ["O", 0.0645, 0.0371, 0.8228], ["O", 0.9088, 0.7399, 0.8341], ["O", 0.8238, 0.6452, 0.9663], ["Si", 0.9012, 0.7013, 0.6502], ["O", 0.2074, 0.5041, 0.6818], ["O", 0.5197, 0.7282, 0.8573], ["O", 0.0756, 0.2722, 0.8692], ["O", 0.985, 0.2862, 0.9208], ["O", 0.5232, 0.1961, 0.6659], ["O", 0.6062, 0.9216, 0.7317], ["O", 0.731, 0.6987, 0.876], ["O", 0.7374, 0.4879, 0.92], ["Y", 0.0426, 0.4096, 0.6515], ["O", 0.3593, 0.8823, 0.7178], ["Si", 0.2219, 0.1924, 0.6997], ["O", 0.652, 0.8539, 0.9652], ["Si", 0.6234, 0.0169, 0.8913], ["O", 0.8747, 0.0595, 0.7564], ["O", 0.655, 0.7899, 0.6243], ["Si", 0.1891, 0.7585, 0.6421], ["O", 0.1005, 0.1728, 0.7227], ["O", 0.8253, 0.5224, 0.8684], ["O", 0.1454, 0.8113, 0.9647], ["O", 0.8106, 0.2499, 0.6673], ["O", 0.2283, 0.7447, 0.9178], ["Si", 0.8007, 0.3231, 0.7334], ["Si", 0.4909, 0.8934, 0.7902], ["O", 0.5202, 0.509, 0.621], ["Y", 0.882, 0.3298, 0.8548], ["O", 0.7281, 0.7774, 0.7431], ["Si", 0.602, 0.6388, 0.6444], ["O", 0.7296, 0.2599, 0.8213], ["O", 0.9942, 0.4697, 0.965], ["O", 0.1645, 0.8488, 0.6173], ["O", 0.5027, 0.9979, 0.968], ["O", 0.9315, 0.288, 0.7299], ["O", 0.1118, 0.3039, 0.7722], ["O", 0.5346, 0.9233, 0.9199], ["O", 0.6441, 0.3187, 0.6183], ["Si", 0.5314, 0.4512, 0.8039], ["O", 0.0941, 0.5929, 0.7545], ["Si", 0.9925, 0.6312, 0.7359], ["Y", 0.1505, 0.2662, 0.8227], ["O", 0.7382, 0.301, 0.7655], ["O", 0.1387, 0.3319, 0.9668], ["O", 0.2549, 0.6824, 0.8655]]}, "structure_after_r2scan": {"lattice_angstrom": [[9.228, 5.328, 0.0], [-9.228, 5.328, 0.0], [0.0, 0.0, 46.841]], "sites_fractional": [["Si", 0.9906, 0.4924, 0.5834], ["Si", 0.1634, 0.8354, 0.5826], ["Si", 0.0006, 0.0018, 0.5844], ["Si", 0.1599, 0.3316, 0.5871], ["Si", 0.3174, 0.6676, 0.5891], ["Si", 0.3322, 0.1677, 0.5844], ["Si", 0.5, 0.4995, 0.5857], ["Si", 0.662, 0.8221, 0.5883], ["Si", 0.4974, 0.0035, 0.5849], ["Si", 0.6643, 0.3337, 0.5834], ["Si", 0.8374, 0.6683, 0.5828], ["Si", 0.8267, 0.1597, 0.5843], ["C", 0.1598, 0.6648, 0.5713], ["C", 0.3318, 0.0008, 0.5706], ["C", 0.1665, 0.1689, 0.5721], ["C", 0.3301, 0.5033, 0.575], ["C", 0.4953, 0.8309, 0.5759], ["C", 0.497, 0.3342, 0.571], ["C", 0.6658, 0.6646, 0.5717], ["C", 0.8274, 0.9924, 0.5728], ["C", 0.6648, 0.1658, 0.5708], ["C", 0.8287, 0.4986, 0.5703], ["C", 0.9997, 0.837, 0.5701], ["C", 0.9943, 0.3265, 0.571], ["Si", 0.166, 0.666, 0.5313], ["Si", 0.3333, 0.0005, 0.5309], ["Si", 0.167, 0.1675, 0.5316], ["Si", 0.3324, 0.5011, 0.5328], ["Si", 0.4989, 0.8322, 0.5327], ["Si", 0.4993, 0.3338, 0.5311], ["Si", 0.6665, 0.6666, 0.5315], ["Si", 0.8317, 0.9977, 0.5318], ["Si", 0.6666, 0.1666, 0.531], ["Si", 0.8321, 0.4993, 0.5307], ["Si", 0.0002, 0.8344, 0.5306], ["Si", 0.9989, 0.3315, 0.5313], ["C", 0.1667, 0.5, 0.518], ["C", 0.3333, 0.8333, 0.518], ["C", 0.1667, 1.0, 0.518], ["C", 0.3333, 0.3333, 0.518], ["C", 0.5, 0.6667, 0.518], ["C", 0.5, 0.1667, 0.518], ["C", 0.6667, 0.5, 0.518], ["C", 0.8333, 0.8333, 0.518], ["C", 0.6667, 1.0, 0.518], ["C", 0.8333, 0.3333, 0.518], ["C", 0.0, 0.6667, 0.518], ["C", 0.0, 0.1667, 0.518], ["Si", 0.1667, 0.5, 0.4775], ["Si", 0.3333, 0.8333, 0.4775], ["Si", 0.1667, 1.0, 0.4775], ["Si", 0.3333, 0.3333, 0.4775], ["Si", 0.5, 0.6667, 0.4775], ["Si", 0.5, 0.1667, 0.4775], ["Si", 0.6667, 0.5, 0.4775], ["Si", 0.8333, 0.8333, 0.4775], ["Si", 0.6667, 1.0, 0.4775], ["Si", 0.8333, 0.3333, 0.4775], ["Si", 0.0, 0.6667, 0.4775], ["Si", 0.0, 0.1667, 0.4775], ["C", 0.1667, 0.6667, 0.4641], ["C", 0.3333, 0.0, 0.4641], ["C", 0.1667, 0.1667, 0.4641], ["C", 0.3333, 0.5, 0.4641], ["C", 0.5, 0.8333, 0.4641], ["C", 0.5, 0.3333, 0.4641], ["C", 0.6667, 0.6667, 0.4641], ["C", 0.8333, 0.0, 0.4641], ["C", 0.6667, 0.1667, 0.4641], ["C", 0.8333, 0.5, 0.4641], ["C", 0.0, 0.8333, 0.4641], ["C", 0.0, 0.3333, 0.4641], ["Si", 0.1667, 0.6667, 0.4238], ["Si", 0.3333, 0.0, 0.4238], ["Si", 0.1667, 0.1667, 0.4238], ["Si", 0.3333, 0.5, 0.4238], ["Si", 0.5, 0.8333, 0.4238], ["Si", 0.5, 0.3333, 0.4238], ["Si", 0.6667, 0.6667, 0.4238], ["Si", 0.8333, 0.0, 0.4238], ["Si", 0.6667, 0.1667, 0.4238], ["Si", 0.8333, 0.5, 0.4238], ["Si", 0.0, 0.8333, 0.4238], ["Si", 0.0, 0.3333, 0.4238], ["C", 1.0, 0.5, 0.4105], ["C", 0.1667, 0.8333, 0.4105], ["C", 0.0, 0.0, 0.4105], ["C", 0.1667, 0.3333, 0.4105], ["C", 0.3333, 0.6667, 0.4105], ["C", 0.3333, 0.1667, 0.4105], ["C", 0.5, 0.5, 0.4105], ["C", 0.6667, 0.8333, 0.4105], ["C", 0.5, 1.0, 0.4105], ["C", 0.6667, 0.3333, 0.4105], ["C", 0.8333, 0.6667, 0.4105], ["C", 0.8333, 0.1667, 0.4105], ["Si", 1.0, 0.5, 0.37], ["Si", 0.1667, 0.8333, 0.37], ["Si", 0.0, 0.0, 0.37], ["Si", 0.1667, 0.3333, 0.37], ["Si", 0.3333, 0.6667, 0.37], ["Si", 0.3333, 0.1667, 0.37], ["Si", 0.5, 0.5, 0.37], ["Si", 0.6667, 0.8333, 0.37], ["Si", 0.5, 1.0, 0.37], ["Si", 0.6667, 0.3333, 0.37], ["Si", 0.8333, 0.6667, 0.37], ["Si", 0.8333, 0.1667, 0.37], ["C", 0.1667, 0.6667, 0.3566], ["C", 0.3333, 0.0, 0.3566], ["C", 0.1667, 0.1667, 0.3566], ["C", 0.3333, 0.5, 0.3566], ["C", 0.5, 0.8333, 0.3566], ["C", 0.5, 0.3333, 0.3566], ["C", 0.6667, 0.6667, 0.3566], ["C", 0.8333, 0.0, 0.3566], ["C", 0.6667, 0.1667, 0.3566], ["C", 0.8333, 0.5, 0.3566], ["C", 0.0, 0.8333, 0.3566], ["C", 0.0, 0.3333, 0.3566], ["H", 0.1667, 0.6667, 0.3337], ["H", 0.3333, 0.0, 0.3337], ["H", 0.1667, 0.1667, 0.3337], ["H", 0.3333, 0.5, 0.3337], ["H", 0.5, 0.8333, 0.3337], ["H", 0.5, 0.3333, 0.3337], ["H", 0.6667, 0.6667, 0.3337], ["H", 0.8333, 0.0, 0.3337], ["H", 0.6667, 0.1667, 0.3337], ["H", 0.8333, 0.5, 0.3337], ["H", 0.0, 0.8333, 0.3337], ["H", 0.0, 0.3333, 0.3337], ["Si", 0.001, 0.4966, 0.0001], ["Si", 0.165, 0.8292, 0.9991], ["Si", 0.0085, 0.0057, 0.9983], ["Si", 0.1667, 0.3347, 0.0013], ["Si", 0.3425, 0.6744, 0.9985], ["Si", 0.3337, 0.1691, 0.9997], ["Si", 0.5087, 0.5001, 0.9978], ["Si", 0.6682, 0.837, 0.0001], ["Si", 0.5008, 0.0014, 0.0021], ["Si", 0.6693, 0.3328, 0.0017], ["Si", 0.8356, 0.6664, 0.0007], ["Si", 0.8344, 0.1668, 0.0019], ["C", 0.1699, 0.6654, 0.0121], ["C", 0.3311, 0.9997, 0.0126], ["C", 0.1693, 0.1695, 0.0138], ["C", 0.3398, 0.5031, 0.0106], ["C", 0.5029, 0.8356, 0.0149], ["C", 0.5012, 0.333, 0.0134], ["C", 0.6688, 0.669, 0.0127], ["C", 0.8384, 0.0005, 0.0125], ["C", 0.6679, 0.167, 0.0143], ["C", 0.8373, 0.5008, 0.0142], ["C", 0.0019, 0.8353, 0.0123], ["C", 0.0011, 0.3338, 0.0153], ["Si", 0.1674, 0.6662, 0.0532], ["Si", 0.3323, 0.9997, 0.0534], ["Si", 0.1667, 0.1668, 0.0538], ["Si", 0.3353, 0.501, 0.0528], ["Si", 0.5002, 0.8332, 0.0542], ["Si", 0.4996, 0.3333, 0.0536], ["Si", 0.6664, 0.6669, 0.0533], ["Si", 0.8347, 0.9997, 0.0534], ["Si", 0.6669, 0.1669, 0.0543], ["Si", 0.8345, 0.5001, 0.054], ["Si", 0.0001, 0.8339, 0.0533], ["Si", 1.0, 0.3335, 0.0545], ["C", 0.1667, 0.5, 0.0671], ["C", 0.3333, 0.8333, 0.0671], ["C", 0.1667, 1.0, 0.0671], ["C", 0.3333, 0.3333, 0.0671], ["C", 0.5, 0.6667, 0.0671], ["C", 0.5, 0.1667, 0.0671], ["C", 0.6667, 0.5, 0.0671], ["C", 0.8333, 0.8333, 0.0671], ["C", 0.6667, 1.0, 0.0671], ["C", 0.8333, 0.3333, 0.0671], ["C", 0.0, 0.6667, 0.0671], ["C", 0.0, 0.1667, 0.0671], ["Si", 0.1667, 0.5, 0.1075], ["Si", 0.3333, 0.8333, 0.1075], ["Si", 0.1667, 1.0, 0.1075], ["Si", 0.3333, 0.3333, 0.1075], ["Si", 0.5, 0.6667, 0.1075], ["Si", 0.5, 0.1667, 0.1075], ["Si", 0.6667, 0.5, 0.1075], ["Si", 0.8333, 0.8333, 0.1075], ["Si", 0.6667, 1.0, 0.1075], ["Si", 0.8333, 0.3333, 0.1075], ["Si", 0.0, 0.6667, 0.1075], ["Si", 0.0, 0.1667, 0.1075], ["C", 0.1667, 0.6667, 0.121], ["C", 0.3333, 0.0, 0.121], ["C", 0.1667, 0.1667, 0.121], ["C", 0.3333, 0.5, 0.121], ["C", 0.5, 0.8333, 0.121], ["C", 0.5, 0.3333, 0.121], ["C", 0.6667, 0.6667, 0.121], ["C", 0.8333, 0.0, 0.121], ["C", 0.6667, 0.1667, 0.121], ["C", 0.8333, 0.5, 0.121], ["C", 0.0, 0.8333, 0.121], ["C", 0.0, 0.3333, 0.121], ["Si", 0.1667, 0.6667, 0.1613], ["Si", 0.3333, 0.0, 0.1613], ["Si", 0.1667, 0.1667, 0.1613], ["Si", 0.3333, 0.5, 0.1613], ["Si", 0.5, 0.8333, 0.1613], ["Si", 0.5, 0.3333, 0.1613], ["Si", 0.6667, 0.6667, 0.1613], ["Si", 0.8333, 0.0, 0.1613], ["Si", 0.6667, 0.1667, 0.1613], ["Si", 0.8333, 0.5, 0.1613], ["Si", 0.0, 0.8333, 0.1613], ["Si", 0.0, 0.3333, 0.1613], ["C", 1.0, 0.5, 0.1746], ["C", 0.1667, 0.8333, 0.1746], ["C", 0.0, 0.0, 0.1746], ["C", 0.1667, 0.3333, 0.1746], ["C", 0.3333, 0.6667, 0.1746], ["C", 0.3333, 0.1667, 0.1746], ["C", 0.5, 0.5, 0.1746], ["C", 0.6667, 0.8333, 0.1746], ["C", 0.5, 1.0, 0.1746], ["C", 0.6667, 0.3333, 0.1746], ["C", 0.8333, 0.6667, 0.1746], ["C", 0.8333, 0.1667, 0.1746], ["Si", 1.0, 0.5, 0.215], ["Si", 0.1667, 0.8333, 0.215], ["Si", 0.0, 0.0, 0.215], ["Si", 0.1667, 0.3333, 0.215], ["Si", 0.3333, 0.6667, 0.215], ["Si", 0.3333, 0.1667, 0.215], ["Si", 0.5, 0.5, 0.215], ["Si", 0.6667, 0.8333, 0.215], ["Si", 0.5, 1.0, 0.215], ["Si", 0.6667, 0.3333, 0.215], ["Si", 0.8333, 0.6667, 0.215], ["Si", 0.8333, 0.1667, 0.215], ["C", 0.1667, 0.6667, 0.2285], ["C", 0.3333, 0.0, 0.2285], ["C", 0.1667, 0.1667, 0.2285], ["C", 0.3333, 0.5, 0.2285], ["C", 0.5, 0.8333, 0.2285], ["C", 0.5, 0.3333, 0.2285], ["C", 0.6667, 0.6667, 0.2285], ["C", 0.8333, 0.0, 0.2285], ["C", 0.6667, 0.1667, 0.2285], ["C", 0.8333, 0.5, 0.2285], ["C", 0.0, 0.8333, 0.2285], ["C", 0.0, 0.3333, 0.2285], ["H", 0.1667, 0.6667, 0.2513], ["H", 0.3333, 0.0, 0.2513], ["H", 0.1667, 0.1667, 0.2513], ["H", 0.3333, 0.5, 0.2513], ["H", 0.5, 0.8333, 0.2513], ["H", 0.5, 0.3333, 0.2513], ["H", 0.6667, 0.6667, 0.2513], ["H", 0.8333, 0.0, 0.2513], ["H", 0.6667, 0.1667, 0.2513], ["H", 0.8333, 0.5, 0.2513], ["H", 0.0, 0.8333, 0.2513], ["H", 0.0, 0.3333, 0.2513], ["Si", 0.926, 0.8786, 0.8212], ["O", 0.4079, 0.6345, 0.7203], ["O", 0.8734, 0.8244, 0.7892], ["O", 0.3558, 0.1741, 0.6196], ["O", 0.0147, 0.5121, 0.8963], ["O", 0.88, 0.4748, 0.7185], ["Si", 0.5009, 0.1789, 0.6317], ["Si", 0.691, 0.4925, 0.9525], ["Si", 0.7287, 0.9091, 0.7545], ["O", 0.1592, 0.1473, 0.6678], ["O", 0.532, 0.0472, 0.7884], ["O", 0.2414, 0.489, 0.9053], ["O", 0.4957, 0.0316, 0.6196], ["O", 0.622, 0.0085, 0.6696], ["O", 0.8664, 0.6838, 0.6167], ["O", 0.7309, 0.9313, 0.8875], ["Si", 0.0173, 0.0181, 0.6529], ["O", 0.0812, 0.4116, 0.8219], ["O", 0.2753, 0.6789, 0.6251], ["O", 0.5446, 0.4974, 0.9628], ["O", 0.0122, 0.0119, 0.6189], ["O", 0.9732, 0.4747, 0.6168], ["O", 0.1431, 0.3285, 0.6211], ["O", 0.1968, 0.9819, 0.9232], ["O", 0.6486, 0.8809, 0.7859], ["O", 0.3927, 0.7694, 0.7655], ["O", 0.4012, 0.7938, 0.818], ["O", 0.8983, 0.6493, 0.7565], ["Si", 0.9906, 0.3174, 0.9539], ["O", 0.0245, 0.6473, 0.6562], ["O", 0.5007, 0.9429, 0.8666], ["Si", 0.7796, 0.6099, 0.8509], ["O", 0.7922, 0.8841, 0.837], ["Y", 0.2031, 0.5255, 0.7846], ["O", 0.6437, 0.5082, 0.8317], ["Si", 0.7856, 0.6941, 0.7671], ["Si", 0.5175, 0.8643, 0.9522], ["O", 0.4896, 0.6105, 0.669], ["Si", 0.4432, 0.7932, 0.7313], ["O", 0.3752, 0.7106, 0.9638], ["Si", 0.1853, 0.1035, 0.9424], ["O", 0.3215, 0.174, 0.9648], ["O", 0.6747, 0.3464, 0.9669], ["Si", 0.7754, 0.0876, 0.6522], ["O", 0.3827, 0.4178, 0.8078], ["Si", 0.8902, 0.5601, 0.9019], ["O", 0.735, 0.6285, 0.6614], ["O", 0.269, 0.0559, 0.7057], ["O", 0.0388, 0.0238, 0.9631], ["Si", 0.3625, 0.5208, 0.6926], ["O", 0.0894, 0.7628, 0.7143], ["O", 0.6641, 0.2071, 0.7143], ["Si", 0.2426, 0.8912, 0.7015], ["Si", 0.1316, 0.3102, 0.9025], ["Si", 0.0177, 0.2012, 0.7458], ["O", 0.7292, 0.1759, 0.8868], ["Si", 0.6453, 0.1656, 0.6815], ["O", 0.9871, 0.8616, 0.6635], ["Si", 0.1403, 0.8142, 0.9303], ["O", 0.1959, 0.2192, 0.9186], ["O", 0.5412, 0.2923, 0.7956], ["O", 0.3502, 0.3608, 0.7003], ["O", 0.8041, 0.1305, 0.6192], ["O", 0.2712, 0.8625, 0.6684], ["Si", 0.4198, 0.7842, 0.8525], ["Si", 0.6465, 0.2223, 0.7934], ["Si", 0.6961, 0.8066, 0.8649], ["O", 0.9834, 0.7225, 0.9142], ["O", 0.846, 0.1818, 0.9671], ["Si", 0.1947, 0.6077, 0.8969], ["O", 0.8858, 0.0416, 0.6642], ["O", 0.635, 0.5603, 0.7785], ["O", 0.0697, 0.0306, 0.8227], ["O", 0.9244, 0.7356, 0.8356], ["O", 0.8235, 0.6415, 0.966], ["Si", 0.9023, 0.6988, 0.6501], ["O", 0.2101, 0.4958, 0.6822], ["O", 0.5241, 0.7159, 0.8571], ["O", 0.0839, 0.2682, 0.8698], ["O", 0.9896, 0.2835, 0.9208], ["O", 0.5256, 0.193, 0.666], ["O", 0.6149, 0.9143, 0.732], ["O", 0.735, 0.686, 0.876], ["O", 0.7411, 0.4829, 0.9201], ["Y", 0.0479, 0.4059, 0.6511], ["O", 0.3696, 0.8779, 0.7175], ["Si", 0.2287, 0.1855, 0.6998], ["O", 0.6535, 0.8505, 0.9652], ["Si", 0.6302, 0.007, 0.8913], ["O", 0.8824, 0.0523, 0.7576], ["O", 0.6556, 0.7873, 0.6241], ["Si", 0.191, 0.7557, 0.6418], ["O", 0.1069, 0.1614, 0.7231], ["O", 0.8308, 0.512, 0.8688], ["O", 0.1451, 0.8073, 0.9646], ["O", 0.8124, 0.2495, 0.6667], ["O", 0.2339, 0.7438, 0.9177], ["Si", 0.8098, 0.314, 0.7328], ["Si", 0.4996, 0.8835, 0.7904], ["O", 0.5219, 0.5066, 0.6206], ["Y", 0.8921, 0.3221, 0.8552], ["O", 0.7417, 0.7731, 0.7429], ["Si", 0.603, 0.6357, 0.644], ["O", 0.7443, 0.2507, 0.821], ["O", 0.9963, 0.468, 0.9647], ["O", 0.1673, 0.8474, 0.6174], ["O", 0.5038, 0.9941, 0.9675], ["O", 0.9371, 0.2744, 0.7288], ["O", 0.1201, 0.2987, 0.7717], ["O", 0.539, 0.9155, 0.9197], ["O", 0.6455, 0.3167, 0.6183], ["Si", 0.5434, 0.4422, 0.8031], ["O", 0.1021, 0.5842, 0.754], ["Si", 0.0008, 0.622, 0.7353], ["Y", 0.163, 0.2604, 0.8236], ["O", 0.7519, 0.2921, 0.7653], ["O", 0.1393, 0.3284, 0.9668], ["O", 0.2609, 0.676, 0.8658]]}, "definitions": "The barrier for holes is the channel's valence edge less the insulator's, and that for electrons is the insulator's conduction edge less the channel's. By our own rule, the glass's valence edge passes over one filled level for every 20 anions, which in oxides usually puts it 0.2 to 0.7 eV under the highest, and with nitrogen can put it further. Its conduction edge passes over up to as many empty levels that are spread over fewer than ten atoms.", "run_times": ["r²SCAN and HSE06 on the channel's crystal (8 atoms): 8 s on 16 vCPUs (Intel Xeon).", "melt, quench and vibrations of the glass with PET-MAD, 6 runs (115 atoms): 2,351 to 2,452 s each on 4 vCPUs (AMD EPYC).", "r²SCAN relaxation of the glass in the DFT code, 6 runs (115 atoms): 103 to 440 s each on 16 vCPUs (AMD EPYC).", "levels of the glass in the DFT code, once with HSE06 and twice with dielectric-dependent PBE0, 6 runs (115 atoms): 226 to 365 s each on 16 vCPUs (AMD EPYC).", "melt and quench of the insulator on the channel with PET-MAD, 10 runs (286 atoms): 726 to 3,423 s each on 16 vCPUs (AMD EPYC, Intel Xeon).", "r²SCAN relaxation of the stack in the DFT code, 10 runs (382 atoms): 170 to 627 s each on 16 vCPUs (AMD EPYC, Intel Xeon)."]}